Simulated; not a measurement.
{"formula": "C9H18B10", "space_group": "P-1", "property": "effective masses", "method": {"name": "r²SCAN+rVV10 without spin–orbit coupling or phonons, as the bare bands' conductivity masses, averaged over each edge's carriers at 300 K", "program": "The DFT code and BoltzTraP2 26.3.1"}, "notes": ["A carrier's mass is the harmonic mean over directions.", "The distance to the next band is the least at one k-point, among the states within 0.1 eV of the edge.", "A density-of-states mass gives the effective density of states at 300 K, and can lie under the conductivity mass where a band isn't parabolic.", "Values are capped at 50 mₑ. A heavier mass is only rough, and the interpolation's noise can make it far too light.", "Coordinates of k are in the reciprocal axes of the conventional cell.", "The remaining notes are on the crystal's structure and ground state.", "In a crystal of molecules, the gap in r²SCAN+rVV10 was typically 35 to 45% narrower than by G₀W₀ in our tests."], "caution": "Some of these results are doubtful; see the notes after them.", "values": {"electron_mass_mₑ": 14, "electron_masses_by_direction_mₑ": {"at 4° from a": 5.5, "at 6° from [01−1]": "over 50", "at 12° from [1−1−1]": "over 50"}, "electron_density_of_states_mass_mₑ": 11, "effective_density_of_conduction_states_at_300_K_per_cm3": 9.2e+20, "conduction_bottom_at": "zone-boundary point k = (0.5, 0.5, 0.5)", "distance_to_the_next_conduction_band_eV": 0.02, "hole_mass_mₑ": 16, "hole_masses_by_direction_mₑ": {"at 2° from [1−1−1]": 7.9, "at 16° from [1−11]": 23, "at 25° from [110]": "over 50"}, "hole_density_of_states_mass_mₑ": 13, "effective_density_of_valence_states_at_300_K_per_cm3": 1.1e+21, "valence_top_at": "near k = (0.1, 0.33, 0.4)", "distance_to_the_next_valence_band_eV": 0.0}, "structure": {"cell": {"a": 6.557, "b": 10.101, "c": 10.318, "alpha": 89.3, "beta": 74.73, "gamma": 83.9}, "sites": [["C", "2i", 0.0002, 0.2267, 0.2912], ["C", "2i", 0.0483, 0.3383, 0.357], ["C", "2i", 0.1009, 0.1856, 0.1642], ["C", "2i", 0.2491, 0.2715, 0.074], ["C", "2i", 0.2458, 0.3808, 0.3351], ["C", "2i", 0.2882, 0.2441, 0.9232], ["C", "2i", 0.3443, 0.2091, 0.6179], ["C", "2i", 0.4354, 0.3205, 0.2434], ["C", "2i", 0.4425, 0.2588, 0.1266], ["H", "2i", 0.0033, 0.3608, 0.6523], ["H", "2i", 0.0378, 0.0697, 0.6805], ["H", "2i", 0.075, 0.6178, 0.558], ["H", "2i", 0.0744, 0.0911, 0.1266], ["H", "2i", 0.1025, 0.7521, 0.0543], ["H", "2i", 0.1218, 0.8312, 0.6504], ["H", "2i", 0.1436, 0.4802, 0.8922], ["H", "2i", 0.1768, 0.3749, 0.0925], ["H", "2i", 0.1994, 0.0047, 0.9371], ["H", "2i", 0.2653, 0.4556, 0.4043], ["H", "2i", 0.2622, 0.7947, 0.4071], ["H", "2i", 0.3626, 0.1975, 0.5112], ["H", "2i", 0.3696, 0.911, 0.1158], ["H", "2i", 0.4055, 0.6161, 0.1423], ["H", "2i", 0.4348, 0.4453, 0.5969], ["H", "2i", 0.4162, 0.677, 0.7286], ["H", "2i", 0.4131, 0.7985, 0.93], ["H", "2i", 0.4923, 0.9725, 0.6449], ["B", "2i", 0.0663, 0.2381, 0.8671], ["B", "2i", 0.1275, 0.3081, 0.7059], ["B", "2i", 0.1481, 0.1329, 0.7234], ["B", "2i", 0.2135, 0.3777, 0.8351], ["B", "2i", 0.2473, 0.0937, 0.8637], ["B", "2i", 0.3868, 0.3585, 0.6732], ["B", "2i", 0.4207, 0.0751, 0.7014], ["B", "2i", 0.4316, 0.7852, 0.3292], ["B", "2i", 0.4852, 0.3199, 0.8148], ["B", "2i", 0.4942, 0.8559, 0.1681]], "relaxed_in": "r²SCAN+rVV10", "starting_structure": "a measured one from the Crystallography Open Database"}, "ground_state": {"method": "r²SCAN+rVV10", "program": "dft", "energy_above_hull_meV_per_atom": 133, "magnetic_order": "none"}, "notes_on_the_results": {"notes": ["Electrons, whose edge lies at the zone-boundary point k = (0.5, 0.5, 0.5): 5.52 mₑ at 4° from a, 51 at 6° from [01−1] and 69 at 12° from [1−1−1], with a harmonic mean of 14.0. Their density-of-states mass, with all bands and valleys, is 11.0 mₑ. At the edge's own wavevector, the next band lies 0.08 eV higher. Among the states within 0.1 eV of the edge, that vertical distance falls to about 0.02 eV.", "Holes, whose edge lies at a point near k = (0.1, 0.33, 0.4): 7.91 mₑ at 2° from [1−1−1], 23.3 at 16° from [1−11] and 53 at 25° from [110], with a harmonic mean of 15.9. Their density-of-states mass, with all bands and valleys, is 12.5 mₑ. At the edge's own wavevector, the next band lies 0.09 eV lower. Among the states within 0.1 eV of the edge, that vertical distance falls to zero.", "HSE06 puts the conduction bottom at zone-boundary point k = (0.5, 0, 0.5), so the electrons' masses may differ from these."], "on_the_method": {"known_error": "We have no test on crystals of molecules or on bands as narrow as its electrons' and holes', whose masses depend strongly on the functional, and whose real carriers often hop as small polarons."}}, "run_times": {"this_property": ["r²SCAN+rVV10 single point with band energies, 6 runs (74 atoms, 16 k-points): from 8 s (bands at 2 k-points) to 64 s (bands at 307 k-points) on 16 vCPUs, summing to 3.2 min.", "BoltzTraP2, band interpolation and Boltzmann transport (74 atoms, 4 bands, 347 irreducible k-points): 3 s on 4 vCPUs (Intel Xeon).", "Together these used 52 vCPU-minutes."]}}